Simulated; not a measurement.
{"formula": "KH3As4O12", "space_group": "P1", "property": "Bader charges", "method": {"name": "r²SCAN, with Bader's analysis of the density", "program": "our DFT code", "known_error": "In our tests on over 100 crystals, our DFT code's and VASP's mean charges of an element differed by 0.01 e in the median, and by about 0.3 e at most, in perchlorates, where our DFT code's match a calculation with all the electrons."}, "notes": ["Sites are numbered by element in the order of the structure's list, and are given only where an element's atoms differ by 0.05 e or more.", "A Bader charge is not an oxidation state: in a salt it's usually smaller, and in an alloy it also counts how the atoms share the space.", "Our own script averages the atoms' charges, and gives any maximum of the density on a bond between two like atoms of a non-metal or metalloid to those atoms.", "The remaining notes are on the crystal's structure and ground state.", "The gap in r²SCAN is typically 20 to 30% too narrow, by our tests."], "structure": {"cell": {"a": 5.168, "b": 6.985, "c": 7.617, "alpha": 63.48, "beta": 79.33, "gamma": 84.58}, "sites": [["K", "1a", 0.0057, -0.0089, 0.003], ["H", "1a", 0.4918, 0.3486, 0.7189], ["H", "1a", 0.5012, 0.6593, 0.2828], ["H", "1a", 0.9745, 0.4965, 0.982], ["As", "1a", 0.1517, 0.3339, 0.31], ["As", "1a", 0.3991, 0.8847, 0.4266], ["As", "1a", 0.5927, 0.1294, 0.5696], ["As", "1a", 0.8375, 0.6839, 0.6813], ["O", "1a", 0.0965, 0.5476, 0.1085], ["O", "1a", 0.107, 0.7158, 0.5035], ["O", "1a", 0.2259, 0.1198, 0.2549], ["O", "1a", 0.3056, 0.9659, 0.6251], ["O", "1a", 0.418, 0.3749, 0.3941], ["O", "1a", 0.4838, 0.1932, 0.7698], ["O", "1a", 0.5066, 0.8152, 0.2298], ["O", "1a", 0.5759, 0.6325, 0.6036], ["O", "1a", 0.6912, 0.0403, 0.3753], ["O", "1a", 0.7673, 0.8887, 0.746], ["O", "1a", 0.8845, 0.4598, 0.8871], ["O", "1a", 0.8884, 0.2894, 0.4985]], "relaxed_in": "r²SCAN", "starting_structure": "a calculated one from the Materials Project"}, "values": {"mean_charges_e": {"K": 0.91, "H": 0.64, "As": 2.87, "O": -1.19}, "charges_of_unlike_sites_e": {"As1": 2.83, "As2": 2.9, "As3": 2.9, "As4": 2.85}, "mean_basin_volumes_Å3": {"K": 20.6, "H": 1.6, "As": 6.7, "O": 15.6}}, "ground_state": {"method": "r²SCAN", "program": "our DFT code", "energy_above_hull_meV_per_atom": 0, "magnetic_order": "none"}, "run_times": {"this_property": ["Our DFT code, r²SCAN single point with Bader charges (20 atoms, 175 k-points): 27 s on 16 vCPUs (AMD EPYC)."]}}